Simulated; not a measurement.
{"material": "amorphous Ti₀.₉Sm₀.₁O₁.₁₉N₀.₅₁ on monolayer MoS₂", "family": "amorphous insulators on monolayer channels", "design": {"channel": "MoS2", "host": "Ti", "guest": "Sm", "share": 0.1, "nitrogen": 0.3}, "what": "one periodic stack of amorphous Ti₀.₉Sm₀.₁O₁.₁₉N₀.₅₁ and monolayer MoS₂, with two interfaces", "formula": "Mo12Sm4Ti37H8N22O51S24", "method": "A stack is periodic, with one perfect trigonal prismatic sheet of 12 formula units between the two faces of a film of the insulator. The film was melted and quenched alone by the learned potential PET-MAD, with every mass set to 25 u, and four hydrogens on each face, which extra anions balance (two H₂O in an oxide). Restraints kept it within 21 Å, the anions apart, and each hydrogen on an anion near its face. That potential, with D3's dispersion, laid the sheet on the film and set the stack's height. Then r²SCAN+rVV10 relaxed its atoms for up to about eight steps at Γ, and r²SCAN at one other k-point lined up the sheet and the film's middle by the potentials at their atoms. The insulator's edges are medians over 6 cells of the glass alone, which PET-MAD quenched and r²SCAN relaxed. They are from PBE0 with 1/ε∞ of exact exchange, in one snapshot of PET-MAD's zero-point and 300 K vibrations. The sheet is cut from the 2H crystal, as r²SCAN+rVV10 relaxes that. Its edges are the free sheet's in HSE06, each moved as spin–orbit coupling moves r²SCAN's. The code is our DFT code, but for the crystal, the spin–orbit shifts and the glass's ε∞, which are VASP's.", "check_against_measurements": {"summary": "This method failed its check, against 20 barriers for holes by photoemission on MoS₂ and WS₂ of one or more layers. A change of insulator was 1.31 eV off (root mean square), where 0.5 was allowed and predicting no change gives 1.28. The values were 1.0 eV off, and the worst, one each of TiO₂ and ZnO, 2.5 eV. Three changes of channel on silica were 0.95 eV off, against 0.57. Six conduction edges by internal photoemission were from 0.4 eV too low to 1.4 eV too high. These figures are from before hydrogen was tethered to the anions in the melt. The channel's gap, which the barrier for electrons subtracts, is unchecked, as are the density, the permittivity and the bonds.", "properties": {}}, "known_limit": "Where our DFT code holds a lanthanide's 4f shell in the core, it uses pslibrary's PAW files with an added f projector. That projector was set by agreement with VASP, so a repeat in VASP isn't wholly independent.", "caveats": ["The barriers rest on the dipoles of the film's faces, which the potential and the assumed amount of hydrogen set, and the standard errors leave that out. The potential feels no long-range field, and nothing keeps a film unpolarised. So a stack's barriers are for the film's middle, between faces whose own can differ by 2 eV. An insulator that is grown on a sheet may meet it quite differently, and its screening of the sheet's gap isn't included.", "A stack has a gap if r²SCAN gives it over 0.3 eV at its one k-point. The others are averaged in, and the mean is unsound if they are the majority.", "The learned potential treated Sm as Y. DFT has Sm with its 4f shell in the core, so the edges leave out any 4f levels.", "By our own rule, a cell is partly crystallised if its cations' strongest Bragg peak is over half a perfect crystal's. Glassy ones have 0.15 to 0.4 of it, and some lie between.", "The hybrid's gaps of these glasses can miss those of real films by about 2 eV either way. Silica's is 9.9 eV against a measured 8.9 (Afanas'ev and Stesmans, 2000).", "The quick quench leaves defects in some films, such as molecules of water, or silicon with under four anions."], "against_photoemission": "This very pair wasn't compared. In the check's TiO₂ on monolayer MoS₂, the barrier for holes is within 0.1 eV of one group's measured value. In the check's TiO₂ on multilayer MoS₂, the barrier for holes is 2.49 eV above one group's measured value. Those two groups' measurements conflict by about 2.5 eV, once the calculated change with thickness is allowed for. Nitrogen moves the valence edge, and this design may miss by another amount.", "this_stack": {"electron_barrier_ev": 0.852, "hole_barrier_ev": 0.303, "r2scan_gap_at_one_k_point_ev": 1.805}, "mean_of_all_stacks": {"electron_barrier_ev": 0.571, "hole_barrier_ev": 0.584, "percent_with_a_gap": 93.75}, "partly_crystallised": false, "strongest_bragg_peak_of_the_cations": 0.229, "closest_pair_across_without_hydrogen": {"atoms": "S–O", "angstrom": 2.95}, "hydrogens_on_no_anion": 0, "oxygens_with_two_or_more_hydrogens": 1, "quench_ps": 15.0, "structure_from_learned_potential": {"lattice_angstrom": [[11.0, 0.0, 0.0], [-5.5, 9.526, 0.0], [0.0, 0.0, 24.496]], "sites_fractional": [["Mo", 0.1896, 0.6878, 0.069], ["S", 0.8556, 0.3547, 0.0053], ["S", 0.8561, 0.354, 0.1323], ["Mo", 0.3569, 0.0212, 0.0693], ["S", 0.0229, 0.6877, 0.0059], ["S", 0.0235, 0.6874, 0.1327], ["Mo", 0.1909, 0.1882, 0.0688], ["S", 0.8577, 0.855, 0.0076], ["S", 0.8572, 0.8537, 0.1321], ["Mo", 0.357, 0.5215, 0.0691], ["S", 0.0231, 0.1875, 0.0053], ["S", 0.0253, 0.1908, 0.1316], ["Mo", 0.5228, 0.8538, 0.0692], ["S", 0.1907, 0.5221, 0.0054], ["S", 0.1895, 0.5213, 0.1322], ["Mo", 0.5241, 0.355, 0.0693], ["S", 0.1901, 0.0206, 0.0058], ["S", 0.1906, 0.0222, 0.1329], ["Mo", 0.6889, 0.6862, 0.0696], ["S", 0.3578, 0.3553, 0.0057], ["S", 0.3572, 0.3549, 0.1326], ["Mo", 0.8562, 0.0216, 0.0694], ["S", 0.5236, 0.6878, 0.0061], ["S", 0.5229, 0.6881, 0.1328], ["Mo", 0.6894, 0.1874, 0.0688], ["S", 0.3566, 0.8542, 0.0057], ["S", 0.3563, 0.8544, 0.1328], ["Mo", 0.8562, 0.5212, 0.0692], ["S", 0.5233, 0.1881, 0.0056], ["S", 0.5243, 0.1885, 0.1324], ["Mo", 0.0248, 0.8542, 0.0696], ["S", 0.69, 0.5211, 0.0059], ["S", 0.6901, 0.5206, 0.133], ["Mo", 0.0232, 0.3553, 0.0684], ["S", 0.6893, 0.0201, 0.0057], ["S", 0.6884, 0.0214, 0.1326], ["N", 0.6677, 0.2328, 0.7869], ["Ti", 0.5231, 0.0533, 0.6359], ["Ti", 0.0975, 0.6967, 0.4526], ["Ti", 0.1875, 0.7541, 0.669], ["O", 0.1996, 0.0385, 0.7476], ["O", 0.9511, 0.0826, 0.3456], ["O", 0.9879, 0.4389, 0.7721], ["Ti", 0.3779, 0.5792, 0.6545], ["N", 0.4091, 0.351, 0.4016], ["O", 0.8238, 0.5738, 0.8086], ["O", 0.2259, 0.6383, 0.4498], ["Ti", 0.6594, 0.7649, 0.3765], ["Ti", 0.8161, 0.1378, 0.587], ["N", 0.1039, 0.2695, 0.7389], ["O", 0.4387, 0.5791, 0.2699], ["Ti", 0.2707, 0.2553, 0.7326], ["Ti", 0.7294, 0.2769, 0.3433], ["N", 0.4713, 0.3168, 0.5836], ["O", 0.6601, 0.2258, 0.5893], ["O", 0.9703, 0.5903, 0.3972], ["Ti", 0.5002, 0.1944, 0.5386], ["O", 0.5963, 0.465, 0.675], ["O", 0.5849, 0.8638, 0.4167], ["N", 0.7546, 0.7451, 0.8886], ["N", 0.3127, 0.3659, 0.5179], ["Ti", 0.8233, 0.2871, 0.7396], ["O", 0.4419, 0.846, 0.4937], ["Ti", 0.3225, 0.8216, 0.5532], ["O", 0.4137, 0.7449, 0.5994], ["O", 0.2515, 0.4156, 0.615], ["Ti", 0.2529, 0.2704, 0.4531], ["Ti", 0.8303, 0.5728, 0.3537], ["Ti", 0.6493, 0.9181, 0.7259], ["O", 0.9545, 0.8736, 0.8046], ["O", 0.616, 0.1572, 0.4759], ["O", 0.8682, 0.2877, 0.3919], ["O", 0.2726, 0.2076, 0.6639], ["Ti", 0.1678, 0.9932, 0.4956], ["O", 0.3505, 0.9223, 0.6746], ["O", 0.9072, 0.3, 0.5424], ["O", 0.9683, 0.9808, 0.6897], ["Ti", 0.4852, 0.6349, 0.7703], ["N", 0.1371, 0.6638, 0.5948], ["O", 0.6557, 0.5901, 0.3512], ["Ti", 0.9755, 0.9499, 0.6096], ["O", 0.7084, 0.4002, 0.3991], ["N", 0.974, 0.1269, 0.6065], ["O", 0.6033, 0.3855, 0.4931], ["O", 0.9307, 0.7665, 0.3331], ["O", 0.174, 0.0582, 0.3318], ["Sm", 0.6203, 0.4127, 0.7631], ["N", 0.565, 0.7238, 0.689], ["N", 0.2144, 0.5891, 0.6841], ["N", 0.806, 0.4331, 0.7045], ["O", 0.6853, 0.8502, 0.311], ["O", 0.9542, 0.586, 0.5026], ["O", 0.5548, 0.1918, 0.6854], ["N", 0.1689, 0.826, 0.5159], ["Ti", 0.5034, 0.4782, 0.5322], ["Ti", 0.9746, 0.1954, 0.406], ["Ti", 0.5095, 0.2696, 0.4265], ["N", 0.3508, 0.1443, 0.473], ["N", 0.3616, 0.474, 0.7236], ["O", 0.7385, 0.1464, 0.2978], ["O", 0.0562, 0.8316, 0.6303], ["Ti", 0.7737, 0.7274, 0.8141], ["Ti", 0.1872, 0.4766, 0.7486], ["N", 0.7183, 0.9636, 0.5375], ["Ti", 0.0053, 0.7048, 0.5688], ["O", 0.8216, 0.0831, 0.451], ["N", 0.8256, 0.8371, 0.4194], ["Ti", 0.6874, 0.3887, 0.6372], ["O", 0.8066, 0.4399, 0.3037], ["O", 0.3913, 0.0847, 0.2515], ["Ti", 0.0082, 0.9156, 0.3781], ["O", 0.4497, 0.6263, 0.3764], ["Ti", 0.3769, 0.1556, 0.3075], ["N", 0.0924, 0.7464, 0.7339], ["Ti", 0.0299, 0.8862, 0.7386], ["Sm", 0.067, 0.4338, 0.6059], ["Sm", 0.8191, 0.3748, 0.4736], ["O", 0.9537, 0.871, 0.5301], ["Ti", 0.9338, 0.5766, 0.7535], ["Ti", 0.6284, 0.995, 0.4764], ["Ti", 0.8795, 0.9514, 0.4819], ["O", 0.8126, 0.0979, 0.7386], ["O", 0.6709, 0.815, 0.7835], ["N", 0.4122, 0.0103, 0.5704], ["Ti", 0.619, 0.8265, 0.5979], ["O", 0.4152, 0.3383, 0.2909], ["O", 0.8952, 0.04, 0.2315], ["O", 0.5763, 0.5613, 0.8067], ["O", 0.8156, 0.542, 0.6001], ["O", 0.1464, 0.3402, 0.4166], ["O", 0.5068, 0.6272, 0.485], ["O", 0.9001, 0.2749, 0.6604], ["O", 0.5247, 0.1759, 0.3584], ["O", 0.1155, 0.8703, 0.4205], ["O", 0.5108, 0.9238, 0.755], ["N", 0.3145, 0.5999, 0.8033], ["O", 0.5359, 0.5964, 0.5947], ["O", 0.8203, 0.7011, 0.7204], ["Sm", 0.4168, 0.0628, 0.7524], ["Ti", 0.4172, 0.6913, 0.4453], ["Ti", 0.9662, 0.1505, 0.6906], ["O", 0.4078, 0.2579, 0.7771], ["N", 0.7841, 0.8144, 0.6131], ["Ti", 0.6971, 0.665, 0.6639], ["Ti", 0.4647, 0.4753, 0.3417], ["N", 0.6582, 0.9921, 0.6418], ["N", 0.0631, 0.0816, 0.4516], ["O", 0.1739, 0.0777, 0.5643], ["Ti", 0.2779, 0.2589, 0.5919], ["Ti", 0.8097, 0.0316, 0.2938], ["H", 0.4963, 0.6801, 0.2674], ["H", 0.4447, 0.5394, 0.2355], ["H", 0.8935, 0.9686, 0.2077], ["H", 0.1322, 0.1011, 0.3099], ["H", 0.8308, 0.8215, 0.9114], ["H", 0.2954, 0.6504, 0.8339], ["H", 0.6875, 0.2116, 0.8255], ["H", 0.6664, 0.6861, 0.9105]]}, "structure_after_r2scan": {"lattice_angstrom": [[11.0, 0.0, 0.0], [-5.5, 9.526, 0.0], [0.0, 0.0, 24.496]], "sites_fractional": [["Mo", 0.2291, 0.7331, 0.0681], ["S", 0.8954, 0.4, 0.0043], ["S", 0.895, 0.3996, 0.1319], ["Mo", 0.3956, 0.0665, 0.0685], ["S", 0.0624, 0.7328, 0.0042], ["S", 0.0627, 0.7327, 0.1319], ["Mo", 0.2285, 0.2328, 0.0684], ["S", 0.8965, 0.9005, 0.0053], ["S", 0.8962, 0.8981, 0.1306], ["Mo", 0.3953, 0.5663, 0.0684], ["S", 0.0622, 0.2331, 0.0045], ["S", 0.0621, 0.2336, 0.1319], ["Mo", 0.5619, 0.8996, 0.0678], ["S", 0.229, 0.5662, 0.0044], ["S", 0.2285, 0.5664, 0.132], ["Mo", 0.562, 0.3994, 0.0687], ["S", 0.2296, 0.067, 0.0045], ["S", 0.229, 0.0663, 0.1322], ["Mo", 0.7281, 0.7317, 0.0679], ["S", 0.3954, 0.3995, 0.0048], ["S", 0.3953, 0.3998, 0.1325], ["Mo", 0.8954, 0.0672, 0.0683], ["S", 0.5615, 0.7321, 0.0043], ["S", 0.5625, 0.7334, 0.1319], ["Mo", 0.7281, 0.2333, 0.0679], ["S", 0.3953, 0.9001, 0.0043], ["S", 0.3959, 0.8997, 0.1321], ["Mo", 0.8953, 0.5665, 0.0681], ["S", 0.5614, 0.2332, 0.0045], ["S", 0.562, 0.2327, 0.1324], ["Mo", 0.0639, 0.8998, 0.068], ["S", 0.728, 0.5651, 0.0044], ["S", 0.7288, 0.5661, 0.1322], ["Mo", 0.0621, 0.3998, 0.0681], ["S", 0.7289, 0.0667, 0.0041], ["S", 0.7272, 0.0666, 0.1312], ["N", 0.6817, 0.226, 0.7897], ["Ti", 0.523, 0.0521, 0.6391], ["Ti", 0.0837, 0.6706, 0.4587], ["Ti", 0.2174, 0.7339, 0.6777], ["O", 0.2027, 0.0268, 0.733], ["O", 0.9265, 0.0858, 0.3409], ["O", 0.9981, 0.4354, 0.7736], ["Ti", 0.3762, 0.5538, 0.6549], ["N", 0.3782, 0.3297, 0.4006], ["O", 0.8349, 0.5699, 0.8092], ["O", 0.2116, 0.6217, 0.4417], ["Ti", 0.6411, 0.7529, 0.3728], ["Ti", 0.8142, 0.1244, 0.587], ["N", 0.1061, 0.2578, 0.75], ["O", 0.4078, 0.5552, 0.2691], ["Ti", 0.2644, 0.2423, 0.734], ["Ti", 0.6965, 0.2629, 0.3453], ["N", 0.4121, 0.2791, 0.5834], ["O", 0.6436, 0.2271, 0.5894], ["O", 0.9156, 0.5692, 0.4184], ["Ti", 0.4714, 0.1796, 0.542], ["O", 0.5955, 0.4487, 0.672], ["O", 0.5699, 0.8449, 0.4184], ["N", 0.7876, 0.7632, 0.8871], ["N", 0.2605, 0.3329, 0.5162], ["Ti", 0.8368, 0.2774, 0.7427], ["O", 0.4253, 0.8257, 0.4955], ["Ti", 0.3152, 0.8126, 0.5582], ["O", 0.4013, 0.7275, 0.6016], ["O", 0.2406, 0.4093, 0.6111], ["Ti", 0.216, 0.2458, 0.4505], ["Ti", 0.8032, 0.5598, 0.3597], ["Ti", 0.6679, 0.9174, 0.7253], ["O", 0.9644, 0.865, 0.7928], ["O", 0.5899, 0.1377, 0.4762], ["O", 0.8318, 0.2772, 0.3954], ["O", 0.1918, 0.1905, 0.664], ["Ti", 0.1484, 0.9695, 0.4939], ["O", 0.3701, 0.9154, 0.6798], ["O", 0.8823, 0.2722, 0.5395], ["O", 0.9367, 0.9637, 0.686], ["Ti", 0.4995, 0.6311, 0.7691], ["N", 0.14, 0.6785, 0.6067], ["O", 0.6336, 0.575, 0.3486], ["Ti", 0.9516, 0.9304, 0.6044], ["O", 0.668, 0.3797, 0.4009], ["N", 0.9783, 0.1202, 0.5992], ["O", 0.5699, 0.3695, 0.4979], ["O", 0.9219, 0.7394, 0.3342], ["O", 0.1433, 0.0422, 0.3329], ["Sm", 0.6193, 0.3978, 0.7639], ["N", 0.5657, 0.7122, 0.6874], ["N", 0.2179, 0.565, 0.6879], ["N", 0.815, 0.4197, 0.7045], ["O", 0.6711, 0.8433, 0.3083], ["O", 0.9852, 0.5495, 0.5186], ["O", 0.5549, 0.1887, 0.6901], ["N", 0.1558, 0.8055, 0.5182], ["Ti", 0.4596, 0.4464, 0.535], ["Ti", 0.9345, 0.1863, 0.4022], ["Ti", 0.4775, 0.2471, 0.4267], ["N", 0.3265, 0.1244, 0.4741], ["N", 0.3674, 0.4574, 0.7246], ["O", 0.7049, 0.1339, 0.2989], ["O", 0.0269, 0.8253, 0.6334], ["Ti", 0.7908, 0.7256, 0.8123], ["Ti", 0.1942, 0.4636, 0.7539], ["N", 0.7044, 0.9502, 0.538], ["Ti", 0.9997, 0.6985, 0.5747], ["O", 0.8003, 0.0584, 0.4482], ["N", 0.8078, 0.8135, 0.4146], ["Ti", 0.6998, 0.3807, 0.6414], ["O", 0.789, 0.4311, 0.3098], ["O", 0.3594, 0.066, 0.2512], ["Ti", 0.998, 0.8908, 0.3805], ["O", 0.4329, 0.6133, 0.3746], ["Ti", 0.3454, 0.1396, 0.3066], ["N", 0.099, 0.7376, 0.7311], ["Ti", 0.032, 0.8758, 0.7239], ["Sm", 0.0596, 0.4375, 0.5948], ["Sm", 0.7875, 0.3726, 0.4812], ["O", 0.9278, 0.8404, 0.5265], ["Ti", 0.9409, 0.5708, 0.753], ["Ti", 0.609, 0.9796, 0.479], ["Ti", 0.8593, 0.9273, 0.4776], ["O", 0.8273, 0.0974, 0.7362], ["O", 0.6869, 0.8071, 0.7804], ["N", 0.4064, 0.9983, 0.5743], ["Ti", 0.6061, 0.8171, 0.6006], ["O", 0.391, 0.3229, 0.2896], ["O", 0.8797, 0.0523, 0.2278], ["O", 0.5896, 0.5608, 0.8083], ["O", 0.8188, 0.5363, 0.6004], ["O", 0.1096, 0.3161, 0.4168], ["O", 0.4701, 0.5928, 0.4853], ["O", 0.9099, 0.265, 0.6572], ["O", 0.4894, 0.1569, 0.358], ["O", 0.1022, 0.8433, 0.422], ["O", 0.5315, 0.9174, 0.7589], ["N", 0.3311, 0.5995, 0.8036], ["O", 0.5178, 0.5693, 0.5949], ["O", 0.8197, 0.6774, 0.7163], ["Sm", 0.417, 0.0436, 0.7596], ["Ti", 0.4016, 0.6758, 0.4448], ["Ti", 0.9934, 0.1544, 0.6858], ["O", 0.3982, 0.2384, 0.7808], ["N", 0.7617, 0.7897, 0.6073], ["Ti", 0.6936, 0.6496, 0.6615], ["Ti", 0.441, 0.4582, 0.3416], ["N", 0.6557, 0.9874, 0.6424], ["N", 0.0423, 0.0477, 0.4489], ["O", 0.1479, 0.0397, 0.5634], ["Ti", 0.2194, 0.2251, 0.5878], ["Ti", 0.7851, 0.0275, 0.2902], ["H", 0.4591, 0.6559, 0.2641], ["H", 0.4094, 0.5105, 0.2354], ["H", 0.8997, 0.9856, 0.2102], ["H", 0.0959, 0.0929, 0.3211], ["H", 0.8607, 0.8545, 0.9042], ["H", 0.3182, 0.6439, 0.8379], ["H", 0.7037, 0.2068, 0.8284], ["H", 0.6971, 0.7208, 0.9087]]}, "definitions": "The barrier for holes is the channel's valence edge less the insulator's, and that for electrons is the insulator's conduction edge less the channel's. By our own rule, the glass's valence edge passes over one filled level for every 20 anions, which in oxides usually puts it 0.2 to 0.7 eV under the highest, and with nitrogen can put it further. Its conduction edge passes over up to as many empty levels that are spread over fewer than ten atoms.", "run_times": ["r²SCAN and HSE06 on the channel in our DFT code, 2 runs (3 to 12 atoms): 8 to 30 s each on 16 vCPUs (AMD EPYC, Intel Xeon).", "melt, quench and vibrations of the glass with PET-MAD, 6 runs (105 atoms): 2,198 to 2,518 s each on 4 vCPUs (AMD EPYC).", "r²SCAN relaxation of the glass in our DFT code, 6 runs (105 atoms): 183 to 1,029 s each on 16 vCPUs (AMD EPYC, Intel Xeon).", "levels of the glass in our DFT code, once with HSE06 and twice with dielectric-dependent PBE0, 6 runs (105 atoms): 328 to 604 s each on 16 vCPUs (AMD EPYC, Intel Xeon).", "melt and quench of the film with PET-MAD, 16 runs (122 atoms): 1,576 to 4,232 s each on 4 vCPUs (AMD EPYC).", "relaxation of the sheet on the film with PET-MAD and D3, 16 runs (158 atoms): 434 to 843 s each on 4 vCPUs (AMD EPYC).", "r²SCAN+rVV10 relaxation of the stack in our DFT code, 16 runs (158 atoms): 72 to 212 s each on 16 vCPUs (AMD EPYC, Intel Xeon)."]}